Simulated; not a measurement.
{"formula": "CsCoF3", "space_group": "C2/m", "property": "band gap", "method": {"name": "HSE06, without phonons or spin–orbit coupling", "program": "dft", "known_error": "In our tests on 44 magnetic insulators of 3d metals, HSE06 missed the measured gap, mostly an edge of absorption, by 0.7 eV on average, and was usually too wide."}, "notes": ["Those differ slightly, which adds to the error of any difference between the runs, and can by itself fail a check.", "Whether the gap is direct is judged in the zone of the magnetic cell, which is twice as large as the crystal's primitive cell and folds its bands.", "Excitations within a partly filled d shell can absorb light far below this gap.", "The remaining notes are on the crystal's structure and ground state.", "r²SCAN+U can choose the wrong magnetic order, or give one to a crystal that really has none.", "With a U, an order of the d orbitals can distort a crystal far more than it really does."], "caution": "Some of these results are doubtful; see the notes after them.", "structure": {"cell": {"a": 10.745, "b": 6.199, "c": 8.303, "beta": 115.33}, "sites": [["Cs", "2a", 0, 0, 0], ["Cs", "4i", 0.2129, 0, 0.64], ["Co", "2d", 0, 0.5, 0.5], ["Co", "4i", 0.3774, 0, 0.1335], ["F", "2b", 0, 0.5, 0], ["F", "4e", 0.25, 0.25, 0], ["F", "4i", 0.2964, 0, 0.3203], ["F", "8j", 0.0114, 0.2841, 0.3215]], "relaxed_in": "r²SCAN+U (U = 2.3 eV on Co)", "starting_structure": "a measured one from the Crystallography Open Database"}, "values": {"band_gap_eV": 4.82, "gap_type": "indirect, but nearly direct", "least_direct_gap_eV": 4.85, "sizes_of_the_largest_moments_within_atomic_spheres_μB": {"Co": 2.65}}, "ground_state": {"method": "r²SCAN+U", "program": "dft", "energy_above_hull_meV_per_atom": 0, "band_gap_eV": 3.79, "magnetic_order": "antiferromagnetic"}, "notes_on_the_results": {"notes": ["HSE06's state is the lower of two that were found with the d or f orbitals filled differently, by 11 meV per atom.", "The remaining notes are on the crystal's structure and ground state.", "The crystal's structure is within 0.1 Å of space group R-3m.", "The crystal's relaxation began in space group R-3m with 15 atoms in the primitive cell, and didn't keep that symmetry."]}, "run_times": {"this_property": ["HSE06 single point with band energies (30 atoms, 15 k-points, bands at 5 k-points, spin-polarised): 89 s on 16 vCPUs (AMD EPYC).", "PBEsol+U single point, 2 runs (30 atoms, 9 k-points, spin-polarised): 20 to 23 s each on 4 vCPUs (AMD EPYC).", "PBEsol+U search for the lowest filling of the orbitals (30 atoms, 9 k-points, spin-polarised, light settings): 8.4 min on 4 vCPUs (AMD EPYC).", "HSE06 single point with band energies (30 atoms, 15 k-points, bands at 5 k-points, spin-polarised): 22 min on 16 vCPUs (AMD EPYC).", "Together these used 6.8 vCPU-hours."]}}